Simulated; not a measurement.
{"formula": "Pa3Sb4", "space_group": "I-43d", "property": "Bader charges", "method": {"name": "r²SCAN+rVV10, with Bader's analysis of the density", "program": "our DFT code", "known_error": "In our tests on over 100 crystals, our DFT code's and VASP's mean charges of an element differed by 0.01 e in the median, and by about 0.3 e at most, in perchlorates, where our DFT code's match a calculation with all the electrons."}, "notes": ["A Bader charge is not an oxidation state: in a salt it's usually smaller, and in an alloy it also counts how the atoms share the space.", "Our own script averages the atoms' charges, and gives any maximum of the density on a bond between two like atoms of a non-metal or metalloid to those atoms.", "Electrons between the atoms, as in an electride, count as an atom's unless the density has a maximum there.", "The values leave out spin–orbit coupling.", "The remaining notes are on the crystal's structure and ground state.", "Few compounds of Pa have been made, so a missing competing phase is likelier than usual.", "A partly filled 5f shell has several states in r²SCAN, and a calculation can end in one that is up to 0.1 eV per atom above the lowest, with another gap and another ranking of the magnetic orders. In our tests, r²SCAN's volumes for metals with moments on uranium, plutonium or americium ran from 6% too small to 15% too large.", "The ground state's moments on protactinium are the spins alone, without the orbital moments that spin–orbit coupling brings. The real moments on protactinium, and their order, may be quite different, and in many such metals they vanish.", "DFT can miss strong correlation in the 5f bands of protactinium, so the real states at the Fermi level may be quite different.", "r²SCAN+rVV10 can give a metal moments that are too large, or that the real one lacks, and can choose the wrong order."], "caution": "The crystal's structure or ground state is in some doubt; see the notes after the results.", "structure": {"cell": {"a": 9.157}, "sites": [["Pa", "12a", 0.375, 0, 0.25], ["Sb", "16c", 0.0793, 0.0793, 0.0793]], "relaxed_in": "r²SCAN+rVV10", "starting_structure": "a calculated one from the Materials Project"}, "values": {"mean_charges_e": {"Pa": 1.55, "Sb": -1.16}, "mean_basin_volumes_Å3": {"Pa": 23.1, "Sb": 30.7}}, "ground_state": {"method": "r²SCAN+rVV10", "program": "our DFT code", "energy_above_hull_meV_per_atom": 0, "magnetic_order": "ferromagnetic"}, "notes_on_the_results": {"notes": ["The remaining notes are on the crystal's structure and ground state.", "Spin–orbit coupling takes the ground state's density of states at the Fermi level from 1.41 to 1.78 per eV per atom. So large a change may come from a sharp peak, and is then unreliable."]}, "run_times": {"this_property": ["Our DFT code, r²SCAN+rVV10 single point with Bader charges (14 atoms, 256 k-points, spin-polarised): 1.8 min on 16 vCPUs (AMD EPYC)."]}}